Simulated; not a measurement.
{"material": "AlN with In on 8.33% of the cation sites, as a (0001) film at -3% biaxial strain", "wanted": "its permittivity, stiffness and piezoelectric constants", "series": ["AlN with 4 X on cation sites, in a cell of 48 formula units, as a film at -3% strain: the element X changes", "AlN with 4 In on cation sites, in a cell of 48 formula units, as a film: the strain changes", "AlN with n In on cation sites, in a cell of 48 formula units, as a film at -3% strain: the number n changes"], "method": "Plane-wave PAW DFT in our DFT code, at 0 K, in a neutral periodic cell of 48 formula units, Al44In4N48, with a smooth cutoff centred at 570 eV (510 in HSE06). Structures were searched with the learned potential PET-MAD, and relaxed on the forces of r²SCAN+rVV10. The cations are in one fixed quasi-random arrangement. The film is a bulk cell with no surfaces, whose plane is held at this strain from the same composition's stress-free wurtzite phase (positive is tensile). Its height is free. Values in r²SCAN, PBEsol and LDA are each relaxed again in that functional, on its own lattice. Gaps are between the last filled and the first empty level on four k-points that include Γ, after a search for lower electronic states, and HSE06's are on the r²SCAN+rVV10 structures. Optical permittivities and Born charges are by perturbation theory, on k-points that our DFT code refines. The ions' harmonic response, the stiffness and the Berry phases are by finite differences on the k-point (¼, ¼, ¼).", "definitions": "Permittivities are relative and at fixed strain, stiffnesses are at fixed field, and piezoelectric constants are the proper ones. All are those of one domain, with no part from moving walls, hopping defects or a change of phase. Axis 3 is c, from a cation to the anion that it bonds along c, and the tensors are averaged about it. d33f = e33/C33 and e31f = e31 − e33·C13/C33 are a clamped film's, kt² = e33²/(e33² + ε₀·ε33·C33), and the sound speed is the longitudinal one at open circuit. Stiffnesses are the slopes of the stress in the strained state, and C13 is that of σ3. The effective polar frequency is that at which one vibration with all the Born charges' strength would give the ions' part of the permittivity. The shifts are means along axis 3, for a field or a strain along it, and linearity is tested only there. Coordinations are Hoppe's effective ones.", "known_errors": ["Mean errors of r²SCAN+rVV10 against measurements at room temperature, with marks that were set beforehand: undoped wurtzites' stiffness, 5% on 15 values (mark 10%); undoped wurtzites' piezoelectric constants, 17% on 6 values (mark 20%); undoped wurtzites' static permittivity, 8% on 5 values (mark 15%); AlScN's stiffness, 5% on 14 values (mark 10%) and 8% on 6 changes with doping (mark 50%); AlScN's piezoelectric constants e, 10% on 11 values (mark 20%) and 22% on 2 changes with doping (mark 50%); AlScN's piezoelectric constants d, 13% on 7 values (mark 30%); d33 in wurtzite alloys other than AlScN, 57% on 4 values (mark 30%), which misses; their gain in d33, 37% on 6 changes with doping (mark 50%); AlN alloys' coupling, 36% on 7 values (mark 30%) and 65% on 2 changes with doping (mark 50%), which misses; AlN alloys' sound speed, 6% on 5 values (mark 7%) and 20% on 3 changes with doping (mark 50%); AlN alloys' static permittivity, 19% on 8 values (mark 20%); wurtzites' optical permittivity, 12% on 11 values (mark 10%) and 37% on 5 changes with doping (mark 50%), which misses.", "For AlN and its alloys alone, the sizes were off by these amounts: static permittivity −35 to +15% (9 values); constants e −13 to +24% (14 values); constants d −22 to +28% (9 values); coupling −4 to +94% (7 values); stiffness −16 to +14% (19 values); optical permittivity −6 to −3% (3 values).", "Most alloys' measured values are films' or resonators', and laboratories differ by up to about half, so that error may not all be the method's. Strained films, GaN's piezoelectric constants and hosts other than AlN, GaN and ZnO weren't checked against measurements.", "Against denser k-meshes, in three alloys, the semilocal permittivities, stiffnesses and e33 moved by 0.2% at most, and the shears' e by under 2%.", "In 8 polar cells VASP, along our DFT code's patterns of shifts, differed on average by 12.6% in the ions' part of ε33, 1.2% in e33 and 0.3% in C33.", "In 12 nitride alloys, the standard deviation between two or three quasi-random arrangements was 0 to 8% in e33, 1 to 12% in d33f and 0 to 5% in ε33."], "phases": {"wurtzite": {"static_permittivity_33": {"r²SCAN+rVV10": 8.97, "r²SCAN": 9.01, "PBEsol": 9.55, "LDA": 9.29}, "static_permittivity_11": {"r²SCAN+rVV10": 7.64, "r²SCAN": 7.65, "PBEsol": 8.16, "LDA": 7.97}, "optical_permittivity_33": {"r²SCAN+rVV10": 4.59, "r²SCAN": 4.58, "PBEsol": 5.0, "LDA": 4.89}, "optical_permittivity_11": {"r²SCAN+rVV10": 4.31, "r²SCAN": 4.29, "PBEsol": 4.68, "LDA": 4.58}, "e33_C_per_m2": {"r²SCAN+rVV10": 0.97, "r²SCAN": 0.93, "PBEsol": 1.01, "LDA": 1.06}, "e31_C_per_m2": {"r²SCAN+rVV10": -0.77, "r²SCAN": -0.75, "PBEsol": -0.79, "LDA": -0.81}, "e15_C_per_m2": {"r²SCAN+rVV10": -0.55, "r²SCAN": -0.53, "PBEsol": -0.57, "LDA": -0.59}, "d33f_pm_per_V": {"r²SCAN+rVV10": 2.13, "r²SCAN": 2.05, "PBEsol": 2.36, "LDA": 2.37}, "e31f_C_per_m2": {"r²SCAN+rVV10": -1.01, "r²SCAN": -0.98, "PBEsol": -1.06, "LDA": -1.1}, "thickness_coupling_kt2_percent": {"r²SCAN+rVV10": 2.5, "r²SCAN": 2.3, "PBEsol": 2.7, "LDA": 3.0}, "C33_GPa": {"r²SCAN+rVV10": 455, "r²SCAN": 453, "PBEsol": 426, "LDA": 448}, "C11_GPa": {"r²SCAN+rVV10": 440, "r²SCAN": 439, "PBEsol": 408, "LDA": 427}, "C12_GPa": {"r²SCAN+rVV10": 182, "r²SCAN": 180, "PBEsol": 174, "LDA": 184}, "C13_GPa": {"r²SCAN+rVV10": 114, "r²SCAN": 112, "PBEsol": 112, "LDA": 119}, "C44_GPa": {"r²SCAN+rVV10": 101, "r²SCAN": 102, "PBEsol": 90, "LDA": 94}, "sound_speed_along_c_km_per_s": {"r²SCAN+rVV10": 10.94, "r²SCAN": 10.91, "PBEsol": 10.63, "LDA": 10.78}, "gap_eV": {"r²SCAN+rVV10": 4.26, "r²SCAN": 4.27, "PBEsol": 3.58, "LDA": 3.82, "HSE06": 5.06}, "lattice_constants_A": {"r²SCAN+rVV10": [3.044, 5.119], "r²SCAN": [3.048, 5.125], "PBEsol": [3.052, 5.135], "LDA": [3.028, 5.096]}, "what_explains_them_in_r²SCAN+rVV10": {"c_over_a": 1.682, "mean_u": 0.3728, "least_and_most_buckling_of_a_column_A": [0.55, 0.7], "volume_per_cation_site_A3": 20.54, "density_g_per_cm3": 3.905, "by_element": {"Al": {"coordination": 4.0, "bond_A": 1.866, "bader_charge_e": 2.5, "born_charge_11_33_e": [2.53, 2.67], "shift_against_N_pm_per_MV_per_cm": 0.18, "shift_against_N_pm_per_percent_of_strain": 0.68}, "In": {"coordination": 4.0, "bond_A": 2.077, "bader_charge_e": 1.55, "born_charge_11_33_e": [2.58, 2.75], "shift_against_N_pm_per_MV_per_cm": 0.22, "shift_against_N_pm_per_percent_of_strain": 1.6}, "N": {"coordination": 3.9, "bond_A": 1.874, "bader_charge_e": -2.42, "born_charge_11_33_e": [-2.54, -2.68]}}, "mean_stress_in_the_plane_GPa": -15.6, "effective_polar_frequency_11_33_per_cm": [701, 646], "ions'_part_of_the_permittivity_33": {"linear": 4.37, "between fields of ±1 MV/cm": 4.37}, "with_the_ions_clamped": {"e33_C_per_m2": -0.62, "C33_GPa": 527}, "ions'_part_of_e33_C_per_m2": {"linear": 1.59, "between strains of ±0.5%": 1.59}}}}, "changes": {"from": "AlN with In on 8.33% of the cation sites, as a (0001) film at 0% biaxial strain", "the wurtzite phase's static permittivity along c": {"r²SCAN+rVV10": -0.49, "r²SCAN": -0.48, "PBEsol": -0.57, "LDA": -0.54, "methods_agree_on_the_sign": "yes"}, "the wurtzite phase's e33, in C/m²": {"r²SCAN+rVV10": -0.47, "r²SCAN": -0.47, "PBEsol": -0.48, "LDA": -0.49, "methods_agree_on_the_sign": "yes"}, "the wurtzite phase's d33 with its plane clamped, in pm/V": {"r²SCAN+rVV10": -1.75, "r²SCAN": -1.71, "PBEsol": -1.96, "LDA": -1.9, "methods_agree_on_the_sign": "yes"}, "the wurtzite phase's thickness coupling kt², in %": {"r²SCAN+rVV10": -3.8, "r²SCAN": -3.6, "PBEsol": -4.0, "LDA": -4.1, "methods_agree_on_the_sign": "yes"}, "the wurtzite phase's C33, in GPa": {"r²SCAN+rVV10": 83, "r²SCAN": 82, "PBEsol": 81, "LDA": 86, "methods_agree_on_the_sign": "yes"}}, "r²SCAN+rVV10_structure_of_the_wurtzite_phase": {"cell_A": [[9.132, 0.0, 0.0], [0.0, 10.545, 0.0], [0.0, 0.0, 10.238]], "fractional_positions": {"Al": "0.9988 0.0016 0.9995; 0.1654 0.2501 0.9996; 0.0013 0.1669 0.2492; 0.1626 0.4163 0.2463; 0.9957 0.9997 0.4986; 0.1620 0.2511 0.4988; 0.9999 0.1668 0.7485; 0.1609 0.4162 0.7549; 0.9982 0.5006 0.9994; 0.1646 0.7498 0.0004; 0.0021 0.6668 0.2489; 0.1634 0.9162 0.2447; 0.9952 0.4991 0.4995; 0.1617 0.7517 0.4982; 0.0013 0.6656 0.7488; 0.1618 0.9158 0.7550; 0.3326 0.0001 0.9995; 0.5007 0.2465 0.0056; 0.3306 0.1688 0.2463; 0.5022 0.4118 0.2458; 0.5047 0.2471 0.4940; 0.3312 0.1652 0.7540; 0.3301 0.5020 0.0062; 0.4990 0.7509 0.9961; 0.3303 0.6717 0.2470; 0.4999 0.9196 0.2449; 0.5021 0.7530 0.5052; 0.3292 0.6729 0.7546; 0.5024 0.9166 0.7552; 0.6683 0.0004 0.9991; 0.8335 0.2495 0.9987; 0.6690 0.1646 0.2491; 0.8364 0.4123 0.2496; 0.6719 0.9980 0.4985; 0.8335 0.2487 0.4984; 0.6681 0.1619 0.7479; 0.8372 0.4153 0.7498; 0.6702 0.4993 0.0019; 0.8361 0.7518 0.9952; 0.8368 0.9197 0.2483; 0.6740 0.4974 0.5022; 0.8366 0.7511 0.5049; 0.6698 0.6691 0.7493; 0.8352 0.9176 0.7495", "In": "0.3326 0.0002 0.5026; 0.5014 0.4127 0.7581; 0.3324 0.5011 0.4974; 0.6669 0.6687 0.2548", "N": "0.0004 0.0035 0.1837; 0.1650 0.2510 0.1833; 0.9989 0.1646 0.4361; 0.1474 0.4104 0.4280; 0.0004 0.0011 0.6853; 0.1673 0.2508 0.6866; 0.9999 0.1671 0.9341; 0.1654 0.4169 0.9402; 0.9978 0.5012 0.1843; 0.1646 0.7499 0.1839; 0.9980 0.6644 0.4362; 0.1485 0.9113 0.4275; 0.9999 0.4994 0.6855; 0.1645 0.7530 0.6850; 0.0008 0.6657 0.9337; 0.1644 0.9163 0.9398; 0.3309 0.0019 0.1870; 0.5009 0.2446 0.1882; 0.3312 0.1840 0.4285; 0.5193 0.4103 0.4305; 0.3312 0.9970 0.7078; 0.4990 0.2312 0.6775; 0.3333 0.1682 0.9389; 0.4988 0.4159 0.9614; 0.3328 0.5013 0.1934; 0.4855 0.7585 0.1767; 0.3342 0.6871 0.4300; 0.5174 0.9107 0.4281; 0.3167 0.5091 0.7004; 0.4988 0.7509 0.6911; 0.3315 0.6674 0.9387; 0.5015 0.9181 0.9386; 0.6689 0.9996 0.1839; 0.8351 0.2474 0.1850; 0.6703 0.1627 0.4345; 0.8342 0.4139 0.4349; 0.6679 0.9962 0.6851; 0.8326 0.2491 0.6853; 0.6662 0.1670 0.9346; 0.8339 0.4155 0.9347; 0.6706 0.4854 0.1824; 0.8497 0.7590 0.1781; 0.6683 0.6658 0.4589; 0.8342 0.9141 0.4349; 0.6824 0.5059 0.6841; 0.8371 0.7523 0.6896; 0.6674 0.6662 0.9371; 0.8338 0.9185 0.9340"}}, "run_times": ["one phase's search with PET-MAD, and its r²SCAN+rVV10 relaxations in our DFT code (96 atoms): 124 s on 4 vCPUs (AMD EPYC).", "one phase's search with PET-MAD, and its r²SCAN+rVV10 relaxations in our DFT code (96 atoms): 125 s on 8 vCPUs (AMD EPYC).", "one phase's r²SCAN+rVV10 relaxations in our DFT code as a clamped film, with starts and steps from PET-MAD (96 atoms): 128 s on 8 vCPUs (AMD EPYC).", "r²SCAN+rVV10 relaxations and responses to fields and strains, for 1 phase, in our DFT code (96 atoms): 44 s on one H200.", "the phases relaxed again in r²SCAN, in our DFT code, with steps from PET-MAD (96 atoms): 97 s on 8 vCPUs (AMD EPYC).", "r²SCAN relaxations and responses to fields and strains, for 1 phase, in our DFT code (96 atoms): 33 s on one H200.", "the phases relaxed again in PBEsol, in our DFT code, with steps from PET-MAD (96 atoms): 65 s on 8 vCPUs (AMD EPYC).", "PBEsol relaxations and responses to fields and strains, for 1 phase, in our DFT code (96 atoms): 31 s on one H200.", "the phases relaxed again in LDA, in our DFT code, with steps from PET-MAD (96 atoms): 69 s on 8 vCPUs (AMD EPYC).", "LDA relaxations and responses to fields and strains, for 1 phase, in our DFT code (96 atoms): 23 s on one H200.", "HSE06 single points in our DFT code, with a search for lower electronic states (96 atoms): 9 s on one H200."]}